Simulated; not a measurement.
{"formula": "CsPrS2", "space_group": "R-3m", "property": "lattice thermal conductivity", "of": {"temperature_K": 300}, "method": {"name": "the phonons' Boltzmann equation with three-phonon, four-phonon and isotope scattering, and wave-like tunnelling between branches, on forces from r²SCAN+rVV10", "program": "Our DFT code, phono3py 4.13 and FourPhonon 1.3, with our own scripts for the force constants", "known_error": "In our test of r²SCAN near 300 K on 44 crystals that are bonded in three dimensions, it lay typically 13% above single crystals' measured values and 50% above polycrystals', and one in ten was off by a factor of 2."}, "notes": ["The crystal is taken as perfectly ordered, and any mixing of its elements on one kind of site, as in a solid solution, would usually lower the conductivity, and greatly if their masses differ widely.", "The conductivity is a mean over directions, for the perfect lattice as it is at 0 K, whether or not that survives to this temperature.", "The force constants were fitted to the forces in 108 randomly displaced supercells, with Born charges found by perturbation theory in our DFT code with r²SCAN.", "The strongest bonds set the cubic forces' share, which says little of a loosely held atom.", "The carriers' medians are weighted by the heat that each mode carries, and that of the free path needn't be the product of the other two. These medians follow whichever modes still carry the heat, so more scattering can raise them.", "Branches are counted from the lowest at each wavevector.", "The phonons' mesh has 3,969 wavevectors, and a listed mode's share of the heat is that of all its equivalent wavevectors together. The modes nearest Γ also stand for the longer waves that the mesh misses, so their shares, and those of the lowest frequencies, depend on the mesh.", "Tunnelling between branches is in the conductivity, and is left out of the shares of the heat and of the medians.", "The grains' walls are taken to scatter every phonon. The values by axis within one grain include tunnelling.", "The 4f levels of Pr, which scatter phonons and hold heat in a real crystal, are left out.", "Wavevectors q are in the reciprocal axes of the conventional cell.", "Our tests of these vibrations against measurement had no crystal with a partly filled 4f shell in the core.", "The remaining notes are on the crystal's structure and ground state.", "Pr is calculated as trivalent, with its 4f electrons held in the core, so their moment and levels are left out. Its PAW file is pslibrary's, regenerated with an added f projector that was set by agreement with VASP.", "The gap in r²SCAN+rVV10 is usually too narrow, but the 4f levels that are left out, above all Pr's and Tb's, can really lie inside a wide gap, and make the real one narrower still."], "caution": "Some of these results are doubtful; see the notes after them.", "values": {"conductivity_W_per_m_K": 3.4, "conductivity_by_axis_W_per_m_K": {"a": 3.7, "b": 3.7, "c": 2.6}, "isotopically_pure_conductivity_W_per_m_K": 3.4, "conductivity_in_100_nm_grains_W_per_m_K": 2.4, "conductivity_by_axis_within_one_100_nm_grain_W_per_m_K": {"a": 2.9, "b": 2.9, "c": 1.6}, "frequency_below_which_heat_is_carried_in_100_nm_grains_cm-1": {"50%": 58, "90%": 121}, "percent_of_heat_by_the_lowest_three_branches_in_100_nm_grains": 54, "lattice_thermal_diffusivity_mm2_per_s": 2.7, "isochoric_heat_capacity_MJ_per_m3_K": 1.25, "heat_carriers": {"median_free_path_nm": 20, "median_speed_km_per_s": 2.0, "median_lifetime_ps": 12, "percent_of_heat_capacity_that_carries_half_the_heat": 3.5}, "frequency_below_which_heat_is_carried_cm-1": {"50%": 49, "90%": 111}, "percent_of_heat_by_frequency_cm-1": {"0 to 20": 14, "20 to 40": 25, "40 to 60": 23, "60 to 80": 12, "80 to 100": 11, "100 to 120": 7, "120 to 140": 3, "140 to 160": 0, "160 to 180": 0, "over 180": 5}, "percent_of_heat_by_branch": {"1": 24, "2": 23, "3": 17, "4": 6, "5": 18, "6": 7, "7 to 12": 5}, "modes_that_carry_the_most_heat": [{"branch": 3, "at": "q = (1/21, 0, 0)", "equivalent_wavevectors": 6, "frequency_cm-1": 18, "speed_km_per_s": 4.2, "lifetime_ps": 49, "percent_of_heat": 2.3}, {"branch": 3, "at": "q = (0, 0, 1/3)", "equivalent_wavevectors": 2, "frequency_cm-1": 19, "speed_km_per_s": 4.2, "lifetime_ps": 120, "percent_of_heat": 2.2}, {"branch": 2, "at": "q = (1/21, 0, 1/3)", "equivalent_wavevectors": 6, "frequency_cm-1": 16, "speed_km_per_s": 2.5, "lifetime_ps": 140, "percent_of_heat": 2.1}, {"branch": 1, "at": "q = (0, 1/21, 1/3)", "equivalent_wavevectors": 6, "frequency_cm-1": 15, "speed_km_per_s": 2.5, "lifetime_ps": 130, "percent_of_heat": 2.0}, {"branch": 2, "at": "q = (1/21, 0, 0)", "equivalent_wavevectors": 6, "frequency_cm-1": 11, "speed_km_per_s": 2.6, "lifetime_ps": 83, "percent_of_heat": 1.4}, {"branch": 3, "at": "q = (0, 1/21, 1/3)", "equivalent_wavevectors": 6, "frequency_cm-1": 25, "speed_km_per_s": 3.8, "lifetime_ps": 39, "percent_of_heat": 1.4}, {"branch": 1, "at": "q = (1/21, 0, 1/3)", "equivalent_wavevectors": 6, "frequency_cm-1": 13, "speed_km_per_s": 1.9, "lifetime_ps": 130, "percent_of_heat": 1.3}, {"branch": 1, "at": "q = (1/21, 1/21, 1/3)", "equivalent_wavevectors": 12, "frequency_cm-1": 20, "speed_km_per_s": 2.5, "lifetime_ps": 41, "percent_of_heat": 1.1}], "heat_capacity_weighted_anharmonic_linewidth_percent_of_frequency": 1.7, "cubic_forces_at_classical_thermal_displacements_percent_of_harmonic": 22, "four_phonon_percent_of_heat_carrying_phonons_scattering": 11, "tunnelling_percent_of_conductivity": 2}, "structure": {"cell": {"a": 4.242, "c": 24.194}, "sites": [["Cs", "3a", 0, 0, 0], ["Pr", "3b", 0, 0, 0.5], ["S", "6c", 0, 0, 0.23]], "relaxed_in": "r²SCAN+rVV10", "starting_structure": "a calculated one from the Materials Project"}, "ground_state": {"method": "r²SCAN+rVV10", "program": "our DFT code", "energy_above_hull_meV_per_atom": 0, "magnetic_order_without_4f_moments": "none"}, "notes_on_the_results": {"notes": ["The conductivity would be 16% higher without four-phonon scattering, and 4% lower in the relaxation-time approximation.", "Our own correction for the longest sound waves, which phono3py's mesh samples poorly, gives 7% of the conductivity.", "By the fitted force constants, the lowest optical mode at Γ is 59 cm⁻¹, moving the atoms mostly perpendicular to c, with 60% of its kinetic energy on Cs and 34% on Pr; and the lowest mode of the waves that double the cell, at q = (0, 0, 3/2), is 40 cm⁻¹, moving the atoms mostly perpendicular to c, with 77% of its kinetic energy on Pr and 23% on S. Under 40 cm⁻¹ the fit can be off by tens of cm⁻¹, and can hide a weak instability. A mode can be low because its atoms are heavy, so these shares needn't show which atom is held most loosely.", "A separate calculation of its harmonic spectrum, by frozen waves, found no imaginary mode at its own wavevectors."]}, "run_times": {"this_property": ["Drawing of randomly displaced supercells: 1 s on 4 vCPUs (AMD EPYC).", "Our DFT code, r²SCAN+rVV10 single point, 58 runs: from 5 s (32 atoms, 6 k-points) to 21 s (32 atoms, 24 k-points) on 16 vCPUs (AMD EPYC), summing to 9.4 min.", "Our DFT code, r²SCAN+rVV10 single point, 54 runs: from 6 s (16 atoms, 2×2×2 k-mesh) to 20 s (24 atoms, 2×2×2 k-mesh) on 4 vCPUs (AMD EPYC), summing to 12 min.", "Our DFT code, r²SCAN DFPT permittivity and Born charges with their ground state (4 atoms, 196 k-points, 256-point k-mesh for the field's response in a reduced basis, 672-point k-mesh for the sum of the electric susceptibility): 2.2 min on 4 vCPUs (AMD EPYC).", "phono3py and FourPhonon, phonon Boltzmann transport with three-phonon scattering and randomly sampled four-phonon processes, after a fit of force constants to given forces (4 atoms, 3,969 three-phonon q-points): 4.5 min on 16 vCPUs (AMD EPYC).", "Together these used 4.7 vCPU-hours."]}}